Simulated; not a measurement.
{"formula": "CaMg4Zn", "space_group": "Pmma", "property": "optical response and colour of a metal", "method": {"name": "r²SCAN", "program": "dft", "known_error": "In our tests on 21 metals, its reflectance near 633 nm missed the measured one by 4 percentage points in the median, but by 19 to 28 in copper, TiN and AuAl₂, and in an earlier test by 38 in VN."}, "notes": ["The spectrum is that of independent particles, without local fields or spin–orbit coupling. The free electrons' damping isn't calculated, but taken as 0.1 eV. The transitions between bands are smeared by 0.1 eV, and their lifetimes, which would smooth peaks and dips, are left out.", "A reflectance is a flat surface's at normal incidence, and the colour is that of its mirror reflection in daylight. They and ε are means over polarisations. The film is free-standing and has that mean ε, and the sunlight is AM1.5G. The sphere is far smaller than the wavelength, and a value for a range is a mean over photon energy.", "The lowest plasmon is taken as the first energy at which ε₁ rises through zero with an ε₂ under 2, or under 5 if that zero is sharp. The strongest peak of energy loss can lie far higher. Over 8 eV ε₁ often grazes zero, so the plasmon can be many eV wide, and another zero could have counted. Its energy hasn't been tested against measurement."], "structure": {"cell": {"a": 8.542, "b": 4.372, "c": 7.713}, "sites": [["Ca", "2e", 0.25, 0, 0.3933], ["Mg", "2a", 0, 0, 0], ["Mg", "2f", 0.25, 0.5, 0.0455], ["Mg", "4j", 0.062, 0.5, 0.6968], ["Zn", "2e", 0.25, 0, 0.7893]], "relaxed_in": "r²SCAN", "starting_structure": "a calculated one from the Alexandria database"}, "values": {"unscreened_plasma_energy_of_free_electrons_eV": 4.96, "least_unscreened_plasma_energy_over_polarisations_eV": 3.78, "polarisation_of_plasmon_and_onset": "along b", "lowest_plasmon_eV": 10.6, "interband_onset_eV": null, "reflectance_percent": {"450 nm": 80, "550 nm": 79, "633 nm": 79, "650 nm": 79}, "permittivity_at_633_nm": {"ε1": -23, "ε2": 18}, "interband_ε2": {"0.5 eV": 55, "0.75 eV": 33, "1 eV": 46, "1.25 eV": 51, "1.5 eV": 39, "2 eV": 16, "3 eV": 4.8, "5 eV": 2.1}, "plasmonic_quality_−ε1/ε2_at_633_nm": 1.3, "colour_CIELAB": {"L*": 91, "a*": -1, "b*": 0, "C*": 1}, "sunlight_absorbed_by_an_opaque_piece_percent": 23, "daylight_through_a_10_nm_film_percent": 23, "width_of_hyperbolic_range_eV": 0.0, "absorption_of_a_small_sphere_in_water_um2_per_um3": {"400 to 700 nm": 12, "700 to 1350 nm": 2.8}, "mean_interband_ε2_from_800_to_2500_nm": 44}, "ground_state": {"method": "r²SCAN", "program": "dft", "energy_above_hull_meV_per_atom": 12, "magnetic_order": "none"}, "notes_on_the_results": {"notes": ["The free electrons' plasma energy is 4.96 eV (5.2 along a, 5.7 along b and 3.8 along c). The plasmon is given for light polarised along b, where the crystal conducts best. With the transitions between bands, the lowest plasmon lies at 10.60 eV, where that polarisation's ε₁ rises through zero and ε₂, with the free electrons' part, is 0.18.", "Up to 8 eV, the mean ε₂ of the transitions between bands has a local peak of 51 at 1.2 eV. For light polarised along b, the ε₂ of the transitions between bands is already over 1 at 0.3 eV, the lowest energy that is looked at, so no onset is given. A clear window, in which it stays under 1 just above the plasmon, is looked for only where the plasmon lies under 5 eV.", "At 633 nm, depending on the polarisation, it reflects 82% along a, 81% along b and 74% along c, a contrast of 8 points.", "The absorption of a small sphere of it in water has no strong, clear peak between 0.5 and 5 eV, but rises to 262 μm² per μm³ by 5 eV. The sphere's plasmon needs ε₁ near −3.5 and a small ε₂.", "From 0.85 eV to 1.10 eV, ε₁ is negative for one polarisation and positive for another. But to count as hyperbolic it has to be larger in size than ε₂ in both, and no such range is 0.05 eV wide. Within that stretch it comes nearest at 0.92 eV, where ε is 0.04 + 45i along a, −22 + 38i along b and 2.0 + 52i along c."]}, "run_times": {"this_property": ["r²SCAN single point with independent-particle optics (12 atoms, 224 k-points, 112-point k-mesh for the optics, 155 bands, k·p interpolation between the k-points): 2.3 min on 4 vCPUs (AMD EPYC)."]}}